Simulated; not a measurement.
{"formula": "RbYS2", "space_group": "R-3m", "property": "relaxed structure and formation energy", "method": {"name": "r²SCAN+rVV10", "program": "dft", "known_error": "On compounds with a large volume per atom in our tests, it missed measured formation enthalpies by 0.06 eV per atom and volumes by 1.7% on average. Its competing phases and elements may have used any of our builds. Put on one zero, their energies agreed within 0.13 meV per atom in nine of ten, but about one magnetic run in fifty ended in another state."}, "notes": ["A learned potential took the relaxation's first steps, and DFT finished it. No distortion of lower symmetry was looked for, except any that an order of spins or orbitals brings, so the crystal may be unstable against one.", "The hull is built from a list of measured and predicted phases of these elements, in the same method. Most of those were relaxed by a learned potential and then loosely by DFT, which in a few left the potential's cell as it was.", "In our tests the cohesive energies of 22 transition metals missed by 0.4 eV per atom on average, and a compound carries its elements' errors in proportion.", "The formation energy is relative to bcc Rb, hcp Y (ferromagnetic in r²SCAN+rVV10, unlike the real metal; the moments lower that metal by about 40 meV per Y atom) and orthorhombic S₈.", "The gap in r²SCAN+rVV10 is typically 20 to 30% too narrow, by our tests."], "caution": "Some of these results are doubtful; see the notes after them.", "structure": {"cell": {"a": 4.046, "c": 22.828}, "sites": [["Rb", "3a", 0, 0, 0], ["Y", "3b", 0, 0, 0.5], ["S", "6c", 0, 0, 0.2313]], "relaxed_in": "r²SCAN+rVV10", "before_relaxation": {"source": "a measured one from the Crystallography Open Database", "space_group": "R-3m", "cell": {"a": 4.044, "c": 22.827}, "sites": [["Rb", "3a", 0, 0, 0], ["Y", "3b", 0, 0, 0.5], ["S", "6c", 0, 0, 0.2309]]}}, "values": {"formation_energy_eV_per_atom": -2.182, "energy_above_hull_meV_per_atom": 0, "cohesive_energy_eV_per_atom": 5.01, "band_gap_eV": 2.65, "gap_is_direct": false, "least_direct_gap_eV": 3.32, "density_g_per_cm3": 3.67, "volume_Å3_per_atom": 26.97, "magnetic_order": "none", "dimensions_of_bonding": 3, "is_polar": false, "nearest_neighbours_Å": {"Y–S": 2.76, "Rb–S": 3.3}, "neighbours": {"Rb": "6 S at 3.30 Å [RbS₆ octahedron, angles 76 to 104°]", "Y": "6 S at 2.76 Å [YS₆ octahedron, angles 86 to 94°]", "S": "3 Y at 2.76 Å and 3 Rb at 3.30 Å"}, "lowest_mixture_of_other_formulas": [{"formula": "Y2S3", "space_group": "Pnma", "share_of_atoms": 0.625, "formation_energy_eV_per_atom": -2.427, "structure_is_from": "the Materials Project"}, {"formula": "Rb2S", "space_group": "Fm-3m", "share_of_atoms": 0.375, "formation_energy_eV_per_atom": -1.227, "structure_is_from": "the Materials Project"}], "energy_above_that_mixture_meV_per_atom": -205}, "measured": ["Measured at 302 K: a = 4.044 Å and c = 22.827 Å (Fábry et al., Acta Crystallographica B, 2014; COD 2105804). The relaxed volume is 0.1% larger. In the measured cell, the relaxed fractional coordinates put every atom within 0.01 Å of its measured place.", "The measured optical gap is 4.04 eV, at room temperature, from photoluminescence excitation spectra, on an Eu-doped single crystal, taken here to be of the form with space group R-3m (Jarý et al., Materials, 2015).", "Measured on RbYS2 (R-3m): band gap 4.04 eV (doped, band edge in photoluminescence excitation).", "Measured: volume 26.95 Å³/atom (302 K, diffraction)."], "notes_on_the_results": {"notes": ["Through its 6 S, Y shares edges with 6 Y. That count leaves out Rb.", "The Y₂S₃ in the mixture lies 10 meV per atom below a measured form, which is in space group P2_1/m (COD 4030479).", "Another structure of this formula, one built by analogy with a form of RbYTe₂, in space group P6_3/mmc, lies 1 meV per atom above the crystal, which counts as a tie, and has nearly the same volume.", "The relaxed crystal is itself among the listed phases, one from the Materials Project, and the Materials Project or the COD lists a sample in its space group.", "No moments survive from a start with parallel spins.", "The band gap is indirect, from Γ to the zone-boundary point k = (0, 0.5, 1). The least direct gap lies at the zone-boundary point k = (0, 0.5, 1). Here k is in the reciprocal axes of the conventional cell."]}, "run_times": {"relaxation_and_ground_state": ["r²SCAN+rVV10 single point, 2 runs (4 atoms): 5 s (100 k-points, spin-polarised) and 5 s (392 k-points) on 4 vCPUs (AMD EPYC).", "r²SCAN+rVV10 relaxation (4 atoms, 100 k-points, 5 steps): 7 s on 4 vCPUs (AMD EPYC).", "r²SCAN+rVV10 single point with band energies, 2 runs (4 atoms, 100 k-points): 4 s (bands at 8 k-points) and 6 s (bands at 68 k-points) on 4 vCPUs (AMD EPYC).", "Together these used 1.8 vCPU-minutes."]}}